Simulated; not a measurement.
{"formula": "Ba4CuZn", "space_group": "P4/mmm", "property": "relaxed structure and formation energy", "method": {"name": "r²SCAN+rVV10", "program": "dft", "known_error": "On layered crystals in our tests, it missed measured formation enthalpies by 0.08 eV per atom and volumes by 1.9% on average. Its competing phases and elements may have used any of our builds. Put on one zero, their energies agreed within 0.13 meV per atom in nine of ten, but about one magnetic run in fifty ended in another state."}, "notes": ["A learned potential took the relaxation's first steps, and DFT finished it. No distortion of lower symmetry was looked for, except any that an order of spins or orbitals brings, so the crystal may be unstable against one.", "The hull is built from a list of measured and predicted phases of these elements, in the same method. Most of those were relaxed by a learned potential and then loosely by DFT, which in a few left the potential's cell as it was.", "In our tests the cohesive energies of 22 transition metals missed by 0.4 eV per atom on average, and a compound carries its elements' errors in proportion.", "The states at the Fermi level are averaged over about 0.1 eV.", "A label such as Ba1 counts that element's sites, in the structure's order.", "The formation energy is relative to bcc Ba, fcc Cu and hcp Zn.", "Our list of phases has no other structure of this formula, so none was compared."], "caution": "Some of these results are doubtful; see the notes after them.", "structure": {"cell": {"a": 4.029, "c": 15.158}, "sites": [["Ba", "2g", 0, 0, 0.3724], ["Ba", "2h", 0.5, 0.5, 0.1211], ["Cu", "1a", 0, 0, 0], ["Zn", "1d", 0.5, 0.5, 0.5]], "relaxed_in": "r²SCAN+rVV10", "before_relaxation": {"source": "a calculated one from the Alexandria database", "space_group": "P4/mmm", "cell": {"a": 4.114, "c": 14.916}, "sites": [["Ba", "2g", 0, 0, 0.3703], ["Ba", "2h", 0.5, 0.5, 0.1248], ["Cu", "1a", 0, 0, 0], ["Zn", "1d", 0.5, 0.5, 0.5]]}}, "values": {"formation_energy_eV_per_atom": -0.043, "energy_above_hull_meV_per_atom": 34, "cohesive_energy_eV_per_atom": 2.5, "band_gap_eV": 0.0, "states_at_fermi_level_per_eV_per_atom": 0.99, "unenhanced_sommerfeld_coefficient_mJ_per_K2_per_mol_of_atoms": 2.33, "density_g_per_cm3": 4.58, "volume_Å3_per_atom": 41.01, "magnetic_order": "ferromagnetic", "kind_of_order_is_decided_in_this_method": false, "net_moment_μB_per_formula_unit": 0.71, "dimensions_of_bonding": 2, "is_polar": false, "nearest_neighbours_Å": {"Ba–Cu": 3.39, "Ba–Zn": 3.44}, "neighbours": {"Ba1": "4 Zn at 3.44 Å and 5 Ba (1 at 3.87 and 4 at 4.03 Å)", "Ba2": "4 Cu at 3.39 Å and 5 Ba (1 at 3.67 and 4 at 4.03 Å)", "Cu": "8 Ba at 3.39 Å [cube]", "Zn": "8 Ba at 3.44 Å [cube]"}, "lowest_mixture_of_other_formulas": [{"formula": "Ba2Zn", "space_group": "I4/mmm", "share_of_atoms": 0.5, "formation_energy_eV_per_atom": -0.144, "structure_is_from": "the Materials Project"}, {"formula": "BaCu", "space_group": "P6_3/mmc", "share_of_atoms": 0.333, "formation_energy_eV_per_atom": -0.016, "structure_is_from": "the Materials Project"}, {"formula": "Ba", "share_of_atoms": 0.167}], "energy_above_that_mixture_meV_per_atom": 34}, "notes_on_the_results": {"notes": ["The strongest bonds, judged by their lengths, form layers, and the shortest contact between those is Ba–Ba at 4.76 Å.", "The relaxed crystal is itself among the listed phases, one from Alexandria.", "The magnetic order is undecided, since no order with opposed spins was tried. DFT often gives a metal weak moments that the real one lacks, so this one's may not be real."]}, "run_times": {"relaxation_and_ground_state": ["The learned potential PET-MAD, first guess at the structure, which DFT may not use (6 atoms): 8 s on 4 vCPUs (AMD EPYC).", "r²SCAN+rVV10 single point, 4 runs (6 atoms): from 10 s (144 k-points, light settings) to 21 s (144 k-points, spin-polarised, light settings) on 4 vCPUs (AMD EPYC), summing to 66 s.", "r²SCAN+rVV10 relaxation, 4 runs (6 atoms): from 9 s (243 k-points, 4 steps) to 31 s (392 k-points, spin-polarised, 4 steps) on 16 vCPUs (AMD EPYC), summing to 86 s.", "r²SCAN+rVV10 single point with band energies (6 atoms, 392 k-points, bands at 103 k-points, spin-polarised): 24 s on 16 vCPUs (AMD EPYC).", "Together these used 34 vCPU-minutes."]}}